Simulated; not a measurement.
{"title": "Diffusion of Fe through Ru₂Al₃, by Al vacancies", "series": ["Fe in intermetallic compounds, on a host atom's site", "Guests in Ru₂Al₃, on the Al site"], "method": "Plane-wave PAW DFT in our DFT code, in a neutral periodic cell of the ideal crystal, of fixed size, at 0 K, with no zero-point energy or spin–orbit coupling. The learned potential PET-MAD-S 1.6 proposed starting structures, and gives none of the values. r²SCAN relaxed them with quicker settings: a 2×2×2 k-mesh, a smearing of 0.2 eV, coarser grids, larger cores for a host's late metals, and plane waves that fade out around 390 eV. r²SCAN's energies are single points at those structures, on a 5×5×5 mesh (interpolated from a coarser one) with that cutoff at 510 eV and a search for lower electronic and magnetic states, and are extrapolated from a smearing of 0.1 eV to none. PBEsol, RPBE and optB86b-vdW gave single points on the coarse mesh, with spin only where r²SCAN has moments and with those structures stretched to each one's own lattice, and take r²SCAN's correction for the mesh.", "search": "The potential found 33 forms and tried 92 paths between them. r²SCAN then made 28 relaxations, screened the saddles that could matter by single points, and made 7 climbing-image elastic bands, from bent starts. No saddle's vibrations were calculated. The search allows one vacancy, within 5.0 Å of the guest, and at most one host atom on a wrong site, so it leaves out clusters of vacancies. This is diffusion through the perfect lattice, while in a real film grain boundaries are often much faster.", "definitions": "The migration barrier is the highest saddle of the lowest path found on which the guest can travel without end, over the defect's lowest form. The pair has to travel as a whole, so the vacancy must also get round the guest, or leave it and come back. A binding energy is positive where the two attract. The activation energies are the highest saddle over the lone guest on its site, with and without the cost of making the vacancy, and hold at low temperature while few guests are paired. But where a vacancy costs less than the binding energy, most guests on these sites are paired in equilibrium, so the one with equilibrium vacancies counts from the pair, and equals the migration barrier. Clusters aren't allowed for. A guest that prefers another sort of site has to pay that difference too. A removed host atom goes to a reservoir at either of two limits. Each is where the host meets that pure element (hexagonal close-packed Ru; face-centred cubic Al) or, if that comes first, where the other element's vacancies cost nothing. Each method has its own limits, which are named as in r²SCAN. These are outer bounds, which ignore antisites, the host's other compounds and any that the guest would form. A relaxation volume is by how much the defect would swell the crystal at a fixed shape (which the bulk modulus also assumes), and directions are on the conventional cell's three axes.", "known_errors": "Against measurements, the main method's activation energies with equilibrium vacancies, taken at a pure element's chemical potential or midway between the two and not at these records' narrower limits, were 51% off on average (2.25 eV, and at worst 101% too high, for Mo in MoSi₂) for 10 cases in TiC, ZrC, NbC, NiAl, MoSi₂, TiSi₂, CoSi₂ and TiN, and 9 were too high. That misses our mark for the values. The other functionals erred alike. The cell's size and the search's limits explain a part. The rest, which wasn't tested, is probably that real samples are off stoichiometry, and diffuse by clusters of defects or along boundaries. So diffusion in a real film may be many decades faster. The barrier wasn't checked apart from the other terms. In tests, a final mesh 1.6 times as dense moved 9 barriers by 0.01 eV on average (0.4% of their size, and 0.03 eV at most), and 21 vacancies' formation energies by 0.03 eV on average (1.4% of their size, and 0.13 eV at most). Cells of twice the size moved 14 barriers by 0.09 eV on average (3.0% of their size, and 0.39 eV at most), and 12 vacancies' formation energies by 0.07 eV on average (2.3% of their size, and 0.29 eV at most). VASP in our DFT code's place moved 7 barriers by 0.01 eV on average (0.3% of their size, and 0.02 eV at most), and 4 vacancies' formation energies by 0.01 eV on average (0.3% of their size, and 0.02 eV at most). The search can miss a lower path or form. Of 53 routes that a test searched again, twice as hard and with other potentials, 4 ended with a saddle or a resting form over 0.1 eV lower, and 2 with one that much higher, by up to 23% of the barrier. Binding energies are less sure in proportion. The denser mesh moved 7 of them by 0.03 eV on average (9% of their size, and 0.06 eV at most), and the larger cells moved 10 by 0.04 eV (10%, and 0.14 eV at most).", "doubts": ["Some of these results are doubtful; see the notes after them."], "host": {"name": "Ru₂Al₃", "structure": "Os₂Al₃ type", "space_group": "I4/mmm (139)", "r²SCAN lattice constants, Å": [3.077, 3.077, 14.287], "r²SCAN bulk modulus, GPa": 194, "supercell": "125 sites, at least 13.01 Å from their images", "formation energy, eV per atom": {"r²SCAN": -0.77, "PBEsol": -0.67, "RPBE": -0.67, "optB86b-vdW": -0.67}, "r²SCAN mean Bader charges, e": {"Ru": -2.96, "Al": 1.98}, "r²SCAN chemical potentials, in eV from the pure elements'": {"Ru-rich": {"Ru": 0.0, "Al": -1.28}, "Al-rich": {"Ru": -1.92, "Al": 0.0}}}, "values": {"migration barrier, eV": {"r²SCAN": 0.9, "PBEsol": 0.85, "RPBE": 0.78, "optB86b-vdW": 0.8}, "vacancy's formation energy, eV": {"against pure Al": {"r²SCAN": 3.28, "PBEsol": 3.15, "RPBE": 2.9, "optB86b-vdW": 2.98}, "Ru-rich": {"r²SCAN": 2.0, "PBEsol": 2.03, "RPBE": 1.77, "optB86b-vdW": 1.87}, "Al-rich": {"r²SCAN": 3.28, "PBEsol": 3.15, "RPBE": 2.9, "optB86b-vdW": 2.98}}, "activation energy with equilibrium vacancies, eV": {"Ru-rich": {"r²SCAN": 2.83, "PBEsol": 2.72, "RPBE": 2.43, "optB86b-vdW": 2.53}, "Al-rich": {"r²SCAN": 4.11, "PBEsol": 3.84, "RPBE": 3.55, "optB86b-vdW": 3.65}}, "binding energy of the lowest pair, eV": {"r²SCAN": 0.07, "PBEsol": 0.15, "RPBE": 0.13, "optB86b-vdW": 0.14}, "activation energy at a fixed concentration of vacancies, eV": {"r²SCAN": 0.83, "PBEsol": 0.69, "RPBE": 0.66, "optB86b-vdW": 0.66}, "the path's highest hop that moves the guest": {"in which": "the guest moves 2.35 Å", "its top over the lowest pair, eV": {"r²SCAN": 0.64, "PBEsol": 0.67, "RPBE": 0.55, "optB86b-vdW": 0.61}}, "directions": "That barrier is for travel within the (0 0 1) plane or any equivalent. A vacancy that goes further than 5.0 Å from the guest wasn't tried, and might open more directions at that barrier.", "migration barrier in all three dimensions (an upper bound), eV": {"r²SCAN": 3.44, "PBEsol": 3.03, "RPBE": 2.91, "optB86b-vdW": 2.91}, "agreement": "r²SCAN, PBEsol, RPBE and optB86b-vdW put the migration barrier from 0.78 to 0.90 eV, a spread of 13% of r²SCAN's value."}, "rates": {"about": "Each is log₁₀ of a rate in s⁻¹, as ν exp(−E/kT) with that functional's energy. ν is 5.3 THz, the frequency in a sine-shaped well of the limiting hop's r²SCAN height, length and mass. That leaves out the entropy and the number of equivalent hops, which can add two or more decades, and an error of 0.1 eV is 0.75 decades at 400 °C.", "one pair's passages over the highest saddle": {"100 °C": {"r²SCAN": 0.6, "PBEsol": 1.3, "RPBE": 2.1, "optB86b-vdW": 1.9}, "400 °C": {"r²SCAN": 6.0, "PBEsol": 6.4, "RPBE": 6.9, "optB86b-vdW": 6.7}, "800 °C": {"r²SCAN": 8.5, "PBEsol": 8.7, "RPBE": 9.0, "optB86b-vdW": 9.0}}}, "the lowest form, in r²SCAN": {"form": "The guest is on a site of Al, 0.02 Å from its centre. Empty site: Al (3.1 Å from the guest).", "guest's nearest atoms' distances, Å": {"Ru": [2.48, 2.48, 2.52, 2.52, 2.89], "Al": [2.63, 2.63, 2.66, 2.66, 2.81, 3.04, 3.04, 3.08]}, "guest's Bader charge, e": 0.1, "guest's Bader volume, Å³": 12.4, "guest's moment, μB": 3.03, "relaxation volume, Å³": -7.5, "atoms around the guest (x y z from it, Å)": "Ru 1.55 1.47 1.27; Ru 1.55 -1.47 1.27; Ru -1.54 1.53 1.29; Ru -1.54 -1.53 1.29; Al 1.60 -1.42 -1.53; Al 1.60 1.42 -1.53; Al -1.51 -1.51 -1.58; Al -1.51 1.51 -1.58; Al -0.02 0.00 2.81; Ru 0.02 0.00 -2.89; Al 0.03 3.04 0.02; Al 0.03 -3.04 0.01; Al -3.08 0.00 0.02"}, "the highest saddle, in r²SCAN": {"on a hop in which": "an atom of Al moves 2.42 Å", "that atom's nearest atoms' distances, Å": {"Ru": [2.45, 2.46, 3.02, 3.07, 3.1, 3.12], "Fe": [2.55], "Al": [2.58, 2.6, 2.6]}, "guest's nearest atoms' distances, Å": {"Ru": [2.49, 2.5, 2.54, 2.6, 2.77], "Al": [2.55, 2.64, 2.64, 2.75, 2.84, 2.94, 3.04, 3.09]}, "guest's Bader charge, e": 0.14, "guest's Bader volume, Å³": 12.2, "guest's moment, μB": 3.06, "relaxation volume, Å³": -7.0, "atoms around the guest (x y z from it, Å)": "Ru -1.60 -1.47 1.22; Ru 1.50 1.51 1.31; Ru 1.50 -1.56 1.32; Al -2.33 0.72 -0.73; Ru -1.55 1.50 1.45; Al 1.47 -1.54 -1.55; Al 1.50 1.51 -1.56; Al -1.59 -1.61 -1.56; Ru -0.11 0.01 -2.77; Al -0.01 -0.06 2.84; Al -0.13 2.94 -0.01; Al 3.04 -0.03 0.05; Al -0.04 -3.09 0.05"}, "path": {"about": "Energies here are r²SCAN's with the quicker settings, over form A, which is the lowest with the final ones. These hops can be repeated without end, and each round advances the guest by 1.54 Å along [0 1 0] on average.", "forms": {"A": {"energy, eV": 0.0, "form": "The guest is on a site of Al, 0.02 Å from its centre. Empty site: Al (3.1 Å from the guest)."}, "B": {"energy, eV": 0.09, "form": "The guest is on a site of Al, 0.18 Å from its centre. Empty site: Al (2.5 Å from the guest)."}}, "hops": [{"from": "A", "to": "B", "in which": "an atom of Al moves 2.42 Å", "top, eV": 0.91}, {"from": "B", "to": "B", "in which": "the guest moves 2.35 Å", "top, eV": 0.66}, {"from": "B", "to": "A", "in which": "an atom of Al moves 2.42 Å", "top, eV": 0.91}]}, "notes_on_the_results": {"doubts": ["A host atom's hop limits the path, and atoms can take wrong sites well under its top. Cycles with two host atoms on wrong sites weren't tried, so the barrier is an upper bound."]}, "run_times": ["r²SCAN relaxation of the perfect supercell, in our DFT code (125 atoms): 48 s on 16 vCPUs (AMD EPYC).", "r²SCAN single points at the full cutoff, on the fine mesh with a search for lower electronic states, and on the coarse mesh, in our DFT code, 8 runs (124 to 125 atoms): 27 to 37 s each on one H100.", "single points in PBEsol, RPBE, optB86b-vdW, in our DFT code, 4 runs (124 to 125 atoms): 14 to 113 s each on one H100.", "relaxations of a reference crystal or molecule in each functional, in our DFT code, 8 runs (1 to 5 atoms): 6 to 80 s each on 8 vCPUs (AMD EPYC, AMD EPYC 9755, Intel Xeon).", "a search for forms and paths with the learned potential PET-MAD-S 1.6, which only proposes structures (124 atoms): 1,158 s on 8 vCPUs (AMD EPYC).", "a stretch of the search for the lowest path, which is many r²SCAN relaxations and elastic bands, in our DFT code (124 atoms): 389 s on one H100.", "a search for single sites' forms with the learned potential PET-MAD-S 1.6, which only proposes structures, 2 runs (124 to 125 atoms): 143 to 643 s each on 4 vCPUs (AMD EPYC, Intel Xeon).", "r²SCAN relaxations of one site, in our DFT code, 2 runs (124 to 125 atoms): 258 to 281 s each on 8 vCPUs (AMD EPYC, AMD EPYC 9755)."]}